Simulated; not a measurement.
{"material": "amorphous SiO₂/largely crystalline HfO₂ with an oxide layer of 50% Ge and 50% Ho", "family": "dipole layers between amorphous silica and largely crystalline hafnia", "design": {"dopant": "Ho", "codopant": "Ge", "share": 50}, "added_cations_1e14_per_cm2": {"Ge": 3.63, "Ho": 3.63}, "method": "Learned potentials made this structure. NEP89 quenched the two films, and PET-MAD relaxed them, and then, with every mass set to 25 u, melted the middle of the stack at 5000 K, held it at 3200 K for 4.5 ps, cooled it to 1400 K in 9 ps and then to 100 K, and relaxed it. r²SCAN in our DFT code at 500 eV (PAW, Γ point, dipole correction) then relaxed it for up to 12 steps, towards 0.12 eV/Å. Atoms tagged 0 stayed where the potentials put them, and those tagged 2 moved as one body. The undoped stacks' and crystalline oxides' values were calculated beforehand in our DFT code, with the same PAW files. A threshold shift is the vacuum step of a blank, which is the same stack with a layer of HfO₂, less this stack's. The learned potential is poor for open 4f shells, so it melted Y in place of Ho, and only the DFT relaxation tells the two apart. There Ho is trivalent, with its 4f electrons held in the core, so their levels are left out of the gap.", "check_against_measurements": "This method missed its check: for six elements, differences between mean shifts were 0.32 V off, where 0.25 was allowed and predicting no change gives 0.44. That supports a large change's direction, and not its size. The other quantities are unchecked. No measured shift was compared for Ge. No measured shift was compared for Ho.", "limits": "There is no silicon channel, gate metal or fixed charge, and the layer was put at the interface by hand. The potentials have no explicit long-range electrostatics. PET-MAD's energies favour large dipoles more than r²SCAN's do, so it probably exaggerates differences between layers. The slab's free faces can set its gap. The melt's height is fixed by an assumed volume for each oxide, which the added thickness mostly repeats.", "note": "This is one small glass. Its step scatters from glass to glass by 0.6 to 1.2 V, depending on the layer, so only the mean of many is a prediction. A state's shares are as our DFT code divides it among the atoms, and another division would give other shares.", "caution": "Some of these results are doubtful; see the notes after them.", "zero_of_the_shifts": "The blank only adds HfO₂ to HfO₂, which should shift nothing, yet its vacuum step lies 0.26 ± 0.05 V from that of the stack with no layer, for an unknown cause. So the zero of these shifts is unsure by about that much, and those from the blank were mostly more negative than the measured ones. This layer's mean shift is negative from the blank and positive from the stack with no layer, so the calculation doesn't show which way it moves a threshold.", "threshold_shift_of_all_cells_V": {"mean": -0.225, "standard_error": 0.069, "cells": 126, "mean_from_the_stack_with_no_layer": 0.033}, "r2SCAN": {"vacuum_step_hafnia_less_silica_eV": -1.325, "slab_gap_eV": 4.338, "highest_filled_state_shares": {"O": 0.93, "Si": 0.0, "Hf": 0.01, "Ho": 0.05, "Ge": 0.01}, "lowest_empty_state_shares": {"O": 0.44, "Si": 0.0, "Hf": 0.5, "Ho": 0.02, "Ge": 0.04}, "threshold_shift_V": -0.292, "largest_force_left_eV_per_angstrom": 0.094, "dopants": {"Ge": {"effective_coordination_number": 3.95, "oxygen_bond_angstrom": 1.766, "share_of_its_oxygens_on_Si": 0.12, "share_of_its_oxygens_on_Hf": 0.5}, "Ho": {"effective_coordination_number": 5.07, "oxygen_bond_angstrom": 2.252, "share_of_its_oxygens_on_Si": 0.3, "share_of_its_oxygens_on_Hf": 0.4}}, "Si_O_Si_bridges": 46, "oxygens_on_one_Si": 4, "O_O_bonds": 0}, "structure_from_the_learned_potentials": {"cell_angstrom": [10.5, 10.5, 29.0], "elements": "O O O O Si O Si O O O O O Si O O Si Si Si O Si Si O O O Si O Si O O Si O O O Si O O O O O Si Si O O Si O O O O O Si Si O O O O O O Si Si O Si O O O Si Si O O Si O O Si O O Hf Hf O O O O O O O O O Hf Hf O Hf O Hf Hf Hf Hf O O Hf O Hf O O O O O O O O Hf Hf O Hf Hf Hf O O O Hf O O O O O O Hf O Hf O O O O O O Hf Hf O O O Hf O O O O Hf Hf O O Ho O O O O Ge O Ge Ge Ho O O O Ho O Ho Ge O O O", "tags": "1011000011011110101110010000111011011111000100010111010000001110010100101121121211222112121112222122121112122222112222212112111112122121111222121111111111111111111111", "positions_angstrom": [[1.512, 0.143, 12.081], [8.443, 6.073, 7.693], [6.595, 4.922, 12.324], [5.213, 9.826, 11.646], [9.724, 2.888, 8.175], [2.887, 0.908, 7.879], [4.263, 3.494, 6.847], [10.034, 6.24, 5.683], [0.974, 9.198, 9.901], [1.118, 2.822, 12.474], [4.219, 4.968, 6.18], [10.04, 6.598, 10.034], [3.388, 1.833, 9.173], [5.008, 5.27, 10.208], [1.034, 5.997, 12.312], [7.697, 0.242, 5.704], [1.095, 1.601, 11.475], [8.454, 5.959, 6.06], [7.146, 1.321, 11.193], [2.583, 6.734, 12.288], [5.088, 5.288, 11.847], [3.634, 6.554, 8.042], [2.22, 6.694, 5.878], [9.999, 1.211, 11.232], [1.938, 1.7, 6.793], [7.77, 4.581, 5.47], [6.352, 8.117, 5.964], [4.83, 7.526, 5.82], [7.83, 5.34, 10.034], [5.898, 0.403, 10.616], [8.689, 3.424, 11.595], [3.028, 2.708, 6.091], [8.912, 8.843, 8.914], [9.108, 5.648, 9.082], [8.655, 2.882, 6.987], [8.838, 2.09, 9.268], [4.809, 6.932, 12.268], [2.83, 6.388, 10.659], [2.114, 1.919, 10.202], [8.622, 1.95, 10.859], [7.491, 9.409, 8.347], [9.236, 10.458, 5.261], [0.541, 7.594, 7.778], [1.155, 9.181, 11.532], [6.641, 9.567, 5.232], [3.904, 3.24, 8.439], [10.012, 4.357, 8.809], [6.624, 9.946, 9.557], [6.643, 8.289, 7.547], [4.092, 6.514, 9.618], [7.976, 4.873, 11.557], [7.091, 8.099, 11.988], [7.672, 0.173, 7.338], [5.015, 7.839, 9.948], [0.144, 10.117, 7.546], [0.609, 8.67, 5.377], [5.844, 3.1, 6.676], [0.024, 8.908, 8.626], [0.727, 7.261, 6.178], [7.322, 1.73, 5.152], [10.238, 6.736, 11.638], [3.533, 5.554, 16.23], [2.385, 8.34, 12.152], [1.306, 0.767, 5.621], [0.179, 10.134, 5.915], [5.537, 8.226, 11.46], [0.671, 2.4, 7.594], [9.077, 5.811, 12.364], [3.73, 6.478, 6.444], [7.495, 7.1, 5.418], [4.704, 1.275, 9.96], [7.357, 3.101, 6.059], [10.321, 7.563, 18.055], [2.582, 6.776, 18.654], [7.428, 7.131, 23.42], [0.984, 3.533, 19.736], [8.877, 9.894, 13.581], [8.575, 1.881, 23.848], [6.237, 9.575, 14.428], [8.902, 3.632, 22.035], [8.093, 3.129, 19.078], [10.226, 8.929, 20.238], [3.325, 5.377, 23.845], [0.928, 3.628, 21.842], [0.889, 8.88, 23.8], [1.289, 0.15, 19.738], [9.174, 0.575, 15.118], [8.577, 8.879, 23.848], [6.464, 3.877, 19.753], [6.176, 3.633, 21.835], [3.627, 8.759, 18.352], [3.702, 2.148, 18.573], [9.178, 1.79, 18.255], [7.428, 3.631, 23.421], [3.331, 8.884, 23.844], [6.135, 8.882, 23.789], [4.767, 8.883, 22.314], [2.321, 1.938, 20.062], [10.019, 8.882, 22.326], [3.33, 1.882, 23.844], [8.206, 1.977, 16.456], [3.647, 3.631, 22.027], [7.893, 0.412, 18.854], [5.388, 9.935, 17.901], [3.176, 8.301, 16.36], [3.651, 7.132, 22.035], [2.923, 0.232, 18.368], [4.767, 1.883, 22.314], [7.431, 0.13, 23.421], [0.886, 1.883, 23.802], [10.018, 1.882, 22.327], [2.18, 3.63, 23.424], [6.189, 10.401, 19.71], [10.455, 0.103, 18.254], [8.9, 7.134, 22.029], [6.13, 5.382, 23.792], [2.18, 7.131, 23.425], [6.177, 7.13, 21.833], [0.93, 7.134, 21.841], [4.948, 5.475, 20.139], [3.65, 0.134, 22.028], [4.081, 4.387, 12.663], [2.692, 3.994, 18.788], [2.185, 0.131, 23.426], [2.974, 6.439, 13.872], [6.474, 7.146, 19.63], [7.517, 5.53, 19.789], [10.26, 1.911, 20.163], [5.222, 1.79, 20.012], [0.883, 5.386, 23.793], [0.524, 1.122, 15.56], [8.573, 5.384, 23.844], [4.764, 5.381, 22.316], [4.015, 5.45, 18.236], [6.134, 1.884, 23.788], [4.905, 8.807, 20.166], [0.174, 5.348, 20.108], [0.91, 7.24, 19.675], [7.712, 7.551, 17.801], [8.903, 0.131, 22.035], [0.929, 0.13, 21.845], [6.178, 0.13, 21.835], [8.978, 9.079, 18.531], [10.014, 5.384, 22.32], [3.152, 2.334, 16.555], [8.791, 2.411, 14.082], [3.951, 3.947, 14.79], [1.565, 3.738, 15.06], [10.328, 8.303, 11.992], [0.782, 6.674, 15.48], [6.093, 3.556, 15.108], [1.412, 2.465, 16.241], [5.149, 7.187, 18.009], [2.493, 6.902, 15.544], [7.535, 8.758, 13.609], [9.266, 6.694, 16.249], [8.569, 9.698, 16.494], [7.52, 8.812, 20.024], [5.19, 3.695, 18.151], [6.387, 8.67, 16.353], [7.83, 7.477, 14.806], [10.45, 4.099, 13.649], [7.777, 3.296, 15.28], [8.891, 4.649, 15.484], [2.214, 8.866, 19.856], [0.466, 2.899, 17.726]]}, "structure_after_r2SCAN": {"cell_angstrom": [10.5, 10.5, 29.0], "elements": "O O O O Si O Si O O O O O Si O O Si Si Si O Si Si O O O Si O Si O O Si O O O Si O O O O O Si Si O O Si O O O O O Si Si O O O O O O Si Si O Si O O O Si Si O O Si O O Si O O Hf Hf O O O O O O O O O Hf Hf O Hf O Hf Hf Hf Hf O O Hf O Hf O O O O O O O O Hf Hf O Hf Hf Hf O O O Hf O O O O O O Hf O Hf O O O O O O Hf Hf O O O Hf O O O O Hf Hf O O Ho O O O O Ge O Ge Ge Ho O O O Ho O Ho Ge O O O", "tags": "1011000011011110101110010000111011011111000100010111010000001110010100101121121211222112121112222122121112122222112222212112111112122121111222121111111111111111111111", "positions_angstrom": [[1.501, 0.111, 12.086], [8.443, 6.073, 7.693], [6.546, 4.821, 12.281], [5.191, 9.822, 11.633], [9.724, 2.888, 8.175], [2.887, 0.908, 7.879], [4.263, 3.494, 6.847], [10.034, 6.24, 5.683], [0.951, 9.183, 9.912], [1.057, 2.793, 12.458], [4.219, 4.968, 6.18], [9.976, 6.61, 10.027], [3.384, 1.83, 9.172], [5.008, 5.29, 10.173], [0.934, 5.944, 12.259], [7.697, 0.242, 5.704], [1.08, 1.566, 11.47], [8.454, 5.959, 6.06], [7.133, 1.324, 11.174], [2.47, 6.655, 12.238], [5.06, 5.287, 11.814], [3.634, 6.554, 8.042], [2.22, 6.694, 5.878], [9.983, 1.165, 11.223], [1.938, 1.7, 6.793], [7.77, 4.581, 5.47], [6.352, 8.117, 5.964], [4.83, 7.526, 5.82], [7.784, 5.299, 9.99], [5.888, 0.393, 10.608], [8.711, 3.422, 11.546], [3.028, 2.708, 6.091], [8.911, 8.843, 8.907], [9.083, 5.631, 9.078], [8.655, 2.882, 6.987], [8.85, 2.074, 9.26], [4.846, 6.913, 12.262], [2.796, 6.335, 10.639], [2.114, 1.89, 10.208], [8.618, 1.925, 10.846], [7.491, 9.409, 8.347], [9.236, 10.458, 5.261], [0.541, 7.594, 7.778], [1.115, 9.154, 11.542], [6.641, 9.567, 5.232], [3.904, 3.24, 8.439], [10.012, 4.357, 8.809], [6.622, 9.936, 9.558], [6.643, 8.289, 7.547], [4.064, 6.511, 9.61], [7.923, 4.837, 11.511], [7.086, 8.091, 11.888], [7.672, 0.173, 7.338], [4.932, 7.862, 9.945], [0.144, 10.117, 7.546], [0.609, 8.67, 5.377], [5.844, 3.1, 6.676], [0.024, 8.908, 8.626], [0.727, 7.261, 6.178], [7.322, 1.73, 5.152], [10.15, 6.734, 11.63], [3.342, 5.567, 16.148], [2.324, 8.269, 12.136], [1.306, 0.767, 5.621], [0.179, 10.134, 5.915], [5.509, 8.218, 11.439], [0.671, 2.4, 7.594], [8.982, 5.809, 12.333], [3.73, 6.478, 6.444], [7.495, 7.1, 5.418], [4.7, 1.263, 9.942], [7.357, 3.101, 6.059], [10.188, 7.638, 17.902], [2.443, 6.839, 18.552], [7.276, 7.19, 23.278], [0.825, 3.603, 19.604], [8.749, 9.941, 13.476], [8.424, 1.941, 23.706], [6.091, 9.474, 14.286], [8.75, 3.692, 21.893], [7.952, 3.211, 18.948], [10.07, 8.994, 20.094], [3.174, 5.437, 23.704], [0.777, 3.688, 21.7], [0.738, 8.94, 23.659], [1.128, 0.217, 19.593], [8.99, 0.642, 15.003], [8.426, 8.939, 23.706], [6.312, 3.93, 19.618], [6.025, 3.693, 21.694], [3.471, 8.822, 18.208], [3.545, 2.218, 18.45], [9.014, 1.852, 18.131], [7.277, 3.691, 23.28], [3.18, 8.944, 23.703], [5.984, 8.942, 23.648], [4.616, 8.943, 22.173], [2.159, 2.0, 19.921], [9.868, 8.941, 22.184], [3.179, 1.941, 23.702], [8.008, 2.037, 16.347], [3.496, 3.691, 21.885], [7.759, 0.487, 18.782], [5.267, 9.978, 17.753], [2.991, 8.324, 16.233], [3.5, 7.191, 21.893], [2.784, 0.296, 18.234], [4.616, 1.943, 22.173], [7.28, 0.189, 23.28], [0.735, 1.942, 23.661], [9.867, 1.942, 22.185], [2.029, 3.689, 23.283], [6.036, 10.461, 19.567], [10.305, 0.163, 18.097], [8.749, 7.194, 21.888], [5.979, 5.442, 23.65], [2.029, 7.191, 23.284], [6.026, 7.189, 21.692], [0.778, 7.194, 21.699], [4.804, 5.541, 20.008], [3.499, 0.193, 21.886], [3.994, 4.399, 12.567], [2.537, 4.066, 18.68], [2.034, 0.19, 23.285], [2.901, 6.365, 13.808], [6.322, 7.2, 19.494], [7.36, 5.588, 19.667], [10.104, 1.966, 20.019], [5.067, 1.851, 19.876], [0.732, 5.445, 23.652], [0.329, 1.22, 15.432], [8.422, 5.443, 23.703], [4.613, 5.44, 22.175], [3.863, 5.51, 18.131], [5.983, 1.944, 23.647], [4.749, 8.864, 20.02], [0.03, 5.416, 19.968], [0.754, 7.306, 19.536], [7.592, 7.577, 17.658], [8.752, 0.191, 21.894], [0.778, 0.19, 21.704], [6.027, 0.19, 21.693], [8.824, 9.134, 18.386], [9.863, 5.444, 22.179], [2.985, 2.395, 16.434], [8.564, 2.432, 13.956], [3.761, 4.006, 14.679], [1.394, 3.818, 14.963], [10.274, 8.293, 12.007], [0.627, 6.688, 15.343], [5.898, 3.64, 15.02], [1.25, 2.532, 16.127], [5.009, 7.242, 17.855], [2.331, 6.906, 15.443], [7.468, 8.748, 13.52], [9.141, 6.65, 16.17], [8.329, 9.813, 16.394], [7.362, 8.866, 19.871], [5.034, 3.758, 18.026], [6.267, 8.689, 16.247], [7.816, 7.503, 14.722], [10.29, 4.057, 13.553], [7.577, 3.343, 15.167], [8.748, 4.651, 15.353], [2.054, 8.935, 19.702], [0.306, 2.975, 17.599]]}, "notes_on_the_results": {"known_limit": "Where our DFT code holds a lanthanide's 4f shell in the core, it uses pslibrary's PAW files with an added f projector. That projector was set by agreement with VASP, so a repeat in VASP isn't wholly independent. "}, "run_times": ["melt and quench of 2 cells with the learned potential PET-MAD, 64 runs (166 atoms): 2,345 to 5,804 s each on 4 vCPUs (AMD EPYC, Intel Xeon).", "r²SCAN relaxation in our DFT code, 127 runs (166 atoms): 104 to 1,293 s each on 16 vCPUs (AMD EPYC, Intel Xeon).", "HSE06 single point in our DFT code, 4 runs (166 atoms): 643 to 992 s each on 16 vCPUs (AMD EPYC)."]}